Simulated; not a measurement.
{"material": "amorphous Al₆₈Hf₂₇La₅ oxide", "nominal_atomic_percent": {"Al": 25.81, "Hf": 10.25, "La": 1.9, "O": 62.05}, "how_its_cells_were_made": "The learned potential PET-MAD-S 1.6 cooled 6 melts of about 101 atoms (starting temperature 3800 to 4400 K) at 83 to 96 K/ps, with its pressure corrected to DFT's, to 45% of their starting temperature, and then to 300 K in a few ps. VASP, in r²SCAN+rVV10 without spin, then relaxed each glass's atoms and volume at 0 K. Springs kept the hot anions from pairing. So fast a quench leaves more disorder than a real glass has, and the composition may really crystallise or unmix.", "cell": "Number 6 of 6. One cell's values scatter about the glass's.", "atoms_in_the_cell": {"Al": 26, "Hf": 11, "La": 2, "O": 64}, "structure": {"method": "A learned potential's quench, last relaxed in r²SCAN+rVV10 by our DFT code.", "cubic_cell_side_angstrom": 10.513, "positions_angstrom": {"Al": [[8.72, 6.48, 3.16], [7.16, 0.06, 5.97], [2.49, 5.94, 9.21], [1.08, 4.07, 5.08], [8.2, 6.55, 8.13], [9.7, 8.45, 6.27], [5.34, 4.26, 0.0], [2.19, 2.81, 8.63], [0.19, 9.1, 9.14], [5.36, 1.17, 3.4], [0.35, 6.73, 4.57], [5.81, 8.2, 9.79], [7.92, 2.11, 3.86], [6.85, 6.12, 1.31], [3.31, 5.75, 1.29], [0.76, 4.79, 2.27], [0.22, 1.39, 9.73], [5.7, 1.3, 0.42], [8.62, 4.51, 5.85], [10.39, 3.98, 8.18], [7.67, 0.53, 9.09], [6.72, 7.66, 5.44], [5.84, 4.38, 3.1], [10.31, 1.94, 2.57], [3.92, 2.98, 5.04], [9.03, 9.68, 3.92]], "Hf": [[2.09, 7.88, 7.11], [3.87, 6.48, 4.32], [8.59, 8.94, 0.44], [5.37, 5.42, 7.56], [5.32, 2.15, 7.67], [3.36, 10.4, 9.42], [10.34, 6.49, 10.47], [2.84, 2.26, 1.59], [8.64, 3.23, 0.48], [3.97, 9.97, 5.61], [6.29, 9.07, 2.78]], "La": [[0.55, 0.98, 5.94], [2.25, 9.53, 2.58]], "O": [[9.13, 7.82, 9.2], [6.29, 2.72, 3.3], [7.32, 1.73, 10.35], [9.58, 5.49, 8.81], [7.53, 5.12, 7.13], [2.46, 4.29, 1.95], [3.84, 2.08, 3.41], [8.81, 9.98, 5.76], [5.25, 0.77, 9.32], [9.59, 0.92, 3.85], [0.35, 9.34, 7.33], [5.66, 3.73, 8.84], [3.42, 6.4, 7.71], [1.35, 10.4, 9.59], [3.45, 0.35, 0.93], [6.45, 6.8, 8.87], [3.97, 5.36, 10.08], [0.05, 8.59, 0.5], [8.33, 9.67, 2.24], [1.8, 5.63, 4.66], [8.15, 7.61, 6.65], [5.51, 6.45, 5.9], [0.41, 7.09, 6.31], [10.14, 4.64, 0.9], [0.76, 2.04, 7.98], [5.5, 7.55, 3.77], [8.55, 6.92, 1.26], [6.99, 0.5, 4.23], [10.04, 1.67, 0.84], [8.68, 2.83, 2.45], [3.1, 8.03, 5.32], [5.14, 5.27, 1.66], [1.41, 1.17, 2.47], [0.42, 3.51, 3.49], [4.16, 8.63, 9.76], [1.78, 6.15, 0.39], [10.31, 4.06, 6.38], [0.06, 6.39, 2.78], [9.48, 2.86, 9.22], [4.45, 4.54, 4.16], [2.23, 2.89, 5.58], [1.28, 7.43, 8.93], [10.4, 8.56, 4.38], [6.0, 9.24, 5.97], [4.69, 3.77, 6.55], [3.42, 1.75, 8.1], [7.1, 4.67, 0.3], [7.86, 8.07, 3.98], [6.26, 7.86, 1.04], [7.11, 0.99, 7.46], [9.22, 5.8, 4.74], [5.96, 0.39, 1.84], [4.77, 2.76, 0.75], [8.09, 2.96, 5.34], [7.25, 5.49, 2.95], [3.19, 7.05, 2.51], [1.88, 2.37, 10.29], [3.15, 9.62, 7.44], [9.35, 10.5, 9.42], [4.57, 9.96, 3.6], [2.21, 10.45, 4.84], [7.04, 9.48, 9.69], [4.84, 1.35, 5.71], [1.63, 4.48, 8.54]]}}, "density": {"method": "The volume that VASP's r²SCAN+rVV10 gave after the learned potential's quench.", "known_error": "It was 4% from the measured density (root mean square) in 45 oxide glasses and dense films.", "g_per_cm3": 5.67}, "thermal_conductivity": {"method": "Calculated by the harmonic theory of Allen and Feldman, in r²SCAN+rVV10 without spin, by our plane-wave PAW DFT code. That relaxed the cell's atoms again at its volume, to 0.003 eV/Å, and found its force constants by perturbation theory, at 500 eV and Γ. They were interpolated to 4×4×4 wavevectors, with the long-ranged forces of the Born charges. A mode's diffusivity sums its couplings to the others by the heat flux, and we gave that sum's delta function a Gaussian's standard deviation of 1.3 meV, which is four spacings of the lower half of the modes. The modes have Bose–Einstein statistics, and the structure is frozen at every temperature. Anharmonicity, the long free paths of sound waves, any electrons' heat and a film's interfaces are left out.", "known_error": "It usually reads low, and it failed its check on films. For about 55 bulk oxide glasses at room temperature, it gave a median 0.8 of the measured value, and 0.65 to 1.1 for eight in ten. About a quarter of those were measured as diffusivities, which we multiplied by our own heat capacities. For 19 oxide and nitride films the median was 0.8 too, but that range was 0.5 to 1.6, and it predicted the changes between one laboratory's films no better than assuming none. In–Zn and In–Ga–Zn oxides read 0.45 to 0.75, and no oxide of Hf or Zr could be checked. Other temperatures are nearly unchecked, and the cold values can be much lower still, as Si₃N₄'s was at 100 K.", "at_300_k_w_per_m_k": 1.0, "along_x_y_and_z_at_300_k_w_per_m_k": [1.01, 1.02, 0.979], "by_temperature_w_per_m_k": {"100 K": 0.389, "150 K": 0.604, "200 K": 0.776, "250 K": 0.906, "300 K": 1.0, "400 K": 1.13, "500 K": 1.2, "600 K": 1.24}}, "dielectric_response": {"method": "Perturbation theory in r²SCAN+rVV10 by our DFT code, on a shifted 2×2×2 mesh, with the ions' part from the harmonic modes at Γ. One soft mode can dominate that part in a cell.", "known_error": "These weren't themselves checked against measurements. In 356 oxide cells both constants were a median 2% above those of a method in VASP, whose static constant erred by about 25% against measured oxides. That one was 1.6 to 1.8 times too high for five of nine films with much La or Zr, and only 0.4 to 0.6 of the four highest measured constants, those of Nb₂O₅, SrTa₂O₆, LaLuO₃ and a bismuth borate.", "electronic_dielectric_constant": 3.45, "static_dielectric_constant": 13.4, "mean_born_charges_e": {"Al": 2.91, "Hf": 4.74, "La": 4.15, "O": -2.13}}, "run_times": ["r²SCAN+rVV10 relaxation, perturbation theory with a field and Allen–Feldman sums in our DFT code (103 atoms): 478 s on 16 vCPUs (AMD EPYC)."]}